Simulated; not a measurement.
{"formula": "NaAlGe", "space_group": "P4/nmm", "property": "sound speeds, the Debye temperature, and rough estimates of the thermal conductivity", "method": {"name": "Christoffel's equation for sound, starting from the crystal as relaxed in OFR2", "program": "VASP 6.6.1", "in_general": "The elastic constants, from strained cells in the ground state's own method, give the speeds and the Debye temperature. Cahill's model gives the conductivity of a glass, and Slack's formula a rough one for the crystal, with no scattering calculated and the anharmonicity guessed from Poisson's ratio. In our test on 51 measured crystals, with r²SCAN's elastic constants, Slack's was typically off by a factor of 2.6, either way. The ground state's own program gives the stresses. Our own scripts fit the elastic constants to them, and apply the published formulas."}, "values": {"longitudinal_sound_speed_of_a_polycrystal_in_km/s": null, "shear_sound_speed_of_a_polycrystal_in_km/s": null, "Debye_mean_of_the_sound_speeds_in_km/s": null, "highest_sound_speed_in_any_direction_in_km/s": null, "lowest_sound_speed_in_any_direction_in_km/s": null, "acoustic_impedance_of_a_polycrystal_in_MRayl": null, "Debye_temperature_from_the_elastic_constants_in_K": null, "least_lattice_thermal_conductivity_at_300_K_by_Cahill's_model_in_W/(m_K)": null, "lattice_thermal_conductivity_at_300_K_by_Slack's_formula_in_W/(m_K)": null}, "structure": {"origin_choice": 2, "cell": {"a": 4.131, "c": 7.328}, "sites": [["Na", "2c", 0.25, 0.25, 0.3623], ["Al", "2a", 0.75, 0.25, 0], ["Ge", "2c", 0.25, 0.25, 0.7854]], "relaxed_in": "OFR2", "starting_structure": "a measured one from the Crystallography Open Database"}, "notes_on_the_results": {"notes": ["Sound, from the elastic constants by VASP's OFR2: not settled. The different strains' stresses disagree too much to give reliable elastic constants."]}, "run_times": {"this_calculation": ["The learned potential PET-OMat, finite-difference Hessian to precondition DFT's relaxation, 4 runs (6 atoms): 15 to 17 s each on 4 vCPUs (AMD EPYC), summing to 64 s.", "VASP, OFR2 relaxation in a fixed cell for the elastic constants, 4 runs (6 atoms, 2,560 k-points): from 25 min (2 steps) to 97 min (3 steps) on 32 vCPUs (AMD EPYC), summing to 5.0 h.", "Together these used 161 vCPU-hours."]}}